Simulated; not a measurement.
{"material": "amorphous Ge₄₀Si₁₃Se₄₇", "family": "selector and phase-change alloys", "design": {"base": "Se", "second": "Si", "second_percent": 13, "third": "Ge", "third_percent": 40, "fourth": null, "fourth_percent": 0}, "nominal_atomic_percent": {"Ge": 40.0, "Se": 47.0, "Si": 13.0}, "method": "One cell of this glass, which learned potentials quenched from the melt and DFT then relaxed. One cell's values scatter about the glass's. The melts were cooled under a load, which was chosen to bring six trial glasses near their measured densities. So fast a quench leaves more disorder than a real glass has, and the composition may really crystallise or unmix. VASP then calculated the cells in r²SCAN+rVV10 at one k-point, without spin. A cell counts as relaxed if no force is over 0.15 eV/Å. A learned potential proposes how the ions follow a strain or a field, and directions in which it slides are pinned. That can leave one cell's modulus a fifth too high. The moduli are Voigt's averages, an upper bound. Neighbours are counted within 0.4 Å of the sum of their covalent radii but not across four-membered rings, and their means are over the atoms. The mean bond length averages each kind of bond's median. The formation energy is from the elements' crystals and molecules, whose runs had their own cutoff and k-meshes, with no correction. The electrons' responses are plain r²SCAN's. The spectrum is of independent electrons on a finer mesh, with the empty bands raised by HSE06's shift. Tauc's line is fitted where α is 100,000 to 400,000 per cm. The index is at 1550 nm, from that spectrum alone. The index leaves out the defects' absorption, below the Tauc gap or under 0.25 eV in r²SCAN. A nearly gapless cell's index can be a fifth from the others'.", "check_against_measurements": {"summary": "Against measurements on chalcogenide films and glasses, this method's mean error, and its root-mean-square error in a change, were: density 3% low and 4% (32 cases, and 1 with no value); Young's modulus 14% low and 20% (32 cases); index 7% high and 11% (18 cases); dielectric constant κ 4% high and 24% (8 cases, and 2 with no value); Tauc gap 22% low and 29% (27 cases). Over amorphous materials of all sorts, they were 1% high and 2% for 50 bond lengths, and 1% high and 13% for 53 coordination numbers. Between like materials the Tauc gap did no better than predicting no change. There were too few cases to judge dielectric constant κ. No formation energy or thermal conductivity was compared.", "properties": {"density": {"bar": "met", "least_change_taken_as_resolved": "10%"}, "Young's modulus": {"bar": "missed, with an error in a change of 20%, against a bar of 13% and 44% for predicting no change", "least_change_taken_as_resolved": "22%"}, "refractive index": {"bar": "missed, with an error in a change of 11%, against a bar of 3.5% and 22% for predicting no change", "least_change_taken_as_resolved": "13%"}, "mean bond length": {"bar": "missed, with an error in a change of 2.7% among films, against a bar of 2% and 22% for predicting no change", "least_change_taken_as_resolved": "4%"}, "mean coordination number": {"bar": "missed, with an error in a change of 13% (15% among films), against a bar of 10% and 69% for predicting no change", "least_change_taken_as_resolved": "17%"}}, "failed": {"Tauc gap, between like materials": "an error in a change of 29%, against a bar of 9% and 24% for predicting no change"}}, "atoms_in_the_cell": {"Ge": 40, "Se": 47, "Si": 13}, "density_g_per_cm3": 4.361, "youngs_modulus_gpa": 33.211, "mean_coordination": 3.04, "mean_bond_length_angstrom": 2.434, "formation_energy_ev_per_atom": -0.147, "static_dielectric_constant": 18.276, "refractive_index": 3.42, "tauc_gap_ev": 0.517, "bulk_modulus_gpa": 24.384, "shear_modulus_gpa": 13.044, "electronic_dielectric_constant": 10.701, "hse06_gap_between_levels_at_gamma_ev": 0.891, "failures": [], "structure_from_the_learned_potential": {"cubic_cell_side_angstrom": 13.941, "positions_angstrom": {"Ge": [[0.572, 7.515, 11.955], [8.177, 0.599, 2.367], [8.294, 9.568, 5.268], [8.19, 0.033, 6.574], [12.392, 0.667, 5.795], [9.614, 9.765, 7.449], [11.909, 1.803, 1.19], [5.927, 6.527, 0.497], [7.136, 5.339, 12.675], [8.433, 6.843, 11.264], [4.104, 9.704, 5.97], [12.269, 9.343, 3.243], [10.782, 4.181, 6.354], [12.703, 13.46, 11.768], [10.602, 8.47, 1.605], [6.368, 8.795, 13.674], [9.303, 12.11, 3.159], [4.267, 9.511, 12.664], [11.434, 11.4, 4.265], [4.163, 9.053, 10.258], [10.406, 7.382, 7.723], [7.127, 3.719, 5.376], [8.645, 1.732, 4.579], [7.435, 4.389, 7.818], [8.226, 6.679, 8.779], [11.642, 4.86, 13.556], [8.667, 9.748, 2.626], [13.297, 12.908, 4.25], [13.734, 1.409, 13.271], [11.065, 2.412, 4.68], [10.753, 6.858, 12.197], [5.732, 5.39, 3.944], [3.609, 6.693, 3.145], [5.617, 2.999, 9.173], [9.337, 4.801, 2.865], [5.648, 3.763, 11.54], [3.422, 5.996, 0.756], [8.428, 11.612, 8.735], [0.246, 3.354, 11.811], [7.272, 2.511, 0.939]], "Se": [[13.441, 13.766, 2.015], [1.897, 9.707, 9.815], [2.519, 8.173, 13.632], [13.924, 11.42, 12.44], [6.255, 8.071, 5.906], [5.817, 0.593, 9.472], [1.842, 13.439, 9.814], [12.542, 3.332, 3.078], [11.182, 8.993, 13.281], [12.175, 3.658, 10.519], [11.216, 6.145, 1.855], [0.012, 1.186, 7.498], [10.21, 11.339, 10.349], [1.575, 5.883, 4.091], [2.346, 1.88, 3.685], [1.202, 6.061, 9.654], [13.43, 11.096, 7.626], [5.137, 3.66, 2.172], [0.249, 9.643, 1.873], [5.712, 0.049, 2.543], [10.956, 12.854, 13.561], [10.664, 13.492, 7.174], [2.147, 1.144, 13.87], [2.774, 12.408, 2.514], [5.775, 1.735, 12.898], [7.361, 6.552, 2.518], [9.529, 3.242, 8.196], [6.671, 10.349, 1.476], [9.502, 5.874, 5.227], [7.697, 9.061, 11.728], [2.332, 8.193, 6.87], [3.229, 3.14, 8.566], [12.66, 7.886, 5.149], [5.202, 2.184, 5.71], [9.266, 1.084, 11.017], [7.282, 12.481, 12.373], [5.741, 10.237, 8.816], [2.62, 12.598, 6.358], [8.789, 3.954, 13.623], [12.962, 5.006, 7.111], [11.875, 7.412, 9.989], [4.629, 6.908, 9.311], [0.245, 5.336, 13.309], [3.788, 9.156, 3.416], [3.509, 4.576, 12.086], [3.694, 11.812, 12.492], [7.605, 11.96, 4.997]], "Si": [[1.559, 11.917, 4.424], [1.007, 7.865, 5.062], [1.814, 11.564, 11.167], [4.666, 1.801, 3.546], [12.915, 5.436, 9.334], [0.819, 12.997, 7.78], [11.309, 11.303, 6.644], [6.337, 8.053, 8.257], [9.505, 12.876, 11.866], [7.091, 0.544, 11.346], [1.535, 9.651, 3.738], [1.752, 0.43, 2.013], [2.134, 4.009, 10.372]]}}, "structure_relaxed_by_dft": {"cubic_cell_side_angstrom": 13.853, "positions_angstrom": {"Ge": [[0.43, 7.557, 11.905], [8.012, 0.767, 2.477], [8.135, 9.607, 5.409], [8.2, 13.751, 6.982], [12.395, 0.566, 5.762], [9.525, 9.699, 7.554], [11.667, 2.148, 0.76], [5.895, 6.476, 0.45], [7.194, 5.245, 12.627], [8.426, 6.803, 11.2], [3.796, 9.473, 6.022], [11.839, 9.33, 3.02], [10.716, 4.06, 6.369], [12.715, 13.351, 11.675], [10.292, 8.593, 1.084], [6.317, 8.77, 13.624], [8.879, 12.134, 3.252], [4.205, 9.345, 12.529], [11.117, 11.399, 4.201], [4.062, 8.927, 10.13], [10.318, 7.301, 7.571], [7.08, 3.663, 5.399], [8.39, 1.532, 4.881], [7.347, 4.432, 7.802], [8.159, 6.712, 8.728], [11.546, 4.739, 13.444], [8.385, 9.602, 2.736], [13.129, 12.754, 4.146], [13.725, 1.407, 13.134], [10.847, 2.176, 4.82], [10.815, 6.621, 11.887], [5.594, 5.268, 3.964], [3.506, 6.61, 3.13], [5.669, 3.014, 9.163], [10.067, 4.67, 2.867], [5.688, 3.675, 11.52], [3.408, 5.951, 0.689], [8.403, 11.535, 8.921], [0.4, 3.312, 11.682], [7.919, 3.514, 2.028]], "Se": [[13.226, 0.081, 2.065], [1.858, 9.685, 9.614], [2.422, 8.224, 13.677], [0.184, 11.429, 12.509], [6.187, 8.029, 5.879], [5.975, 0.623, 9.277], [1.805, 13.389, 9.752], [12.163, 3.41, 3.182], [11.864, 8.567, 12.793], [12.276, 3.407, 10.314], [11.337, 6.305, 1.566], [0.149, 1.189, 7.381], [10.365, 11.369, 10.35], [1.307, 5.876, 3.692], [2.22, 1.702, 3.903], [1.249, 5.915, 9.433], [13.412, 10.969, 7.364], [4.786, 3.662, 2.268], [0.033, 9.734, 1.824], [5.599, 0.093, 2.505], [10.981, 12.891, 13.585], [10.778, 13.411, 7.321], [2.18, 1.303, 0.075], [2.654, 12.297, 2.425], [5.758, 1.696, 12.822], [7.308, 6.27, 2.423], [9.496, 3.376, 8.316], [6.425, 10.371, 1.487], [9.49, 5.677, 5.057], [7.974, 9.045, 11.911], [2.031, 7.833, 6.71], [3.334, 3.092, 8.485], [12.315, 7.86, 4.957], [5.203, 2.046, 5.734], [9.261, 1.148, 10.964], [7.343, 12.419, 12.287], [5.731, 10.179, 8.883], [2.65, 12.421, 6.276], [8.804, 3.796, 13.585], [12.961, 4.807, 6.852], [11.883, 7.153, 9.676], [4.542, 6.839, 9.079], [0.246, 5.288, 13.168], [3.616, 9.098, 3.42], [3.651, 4.818, 11.884], [3.833, 11.676, 12.256], [7.383, 11.989, 5.293]], "Si": [[1.488, 11.816, 4.357], [0.735, 7.751, 4.861], [1.878, 11.484, 11.049], [4.524, 1.78, 3.587], [12.962, 5.178, 9.083], [0.868, 12.885, 7.699], [11.191, 11.225, 6.613], [6.266, 8.05, 8.181], [9.558, 12.89, 11.849], [7.059, 0.594, 11.308], [1.343, 9.594, 3.665], [1.644, 0.456, 2.087], [2.252, 4.018, 10.269]]}}, "run_times": ["melt and quench on a learned NEP in LAMMPS, and an anneal on PET-MAD-S 1.6, 6 runs (100 atoms): 1,216 to 1,258 s each on 4 vCPUs (AMD EPYC).", "r²SCAN+rVV10 relaxation in VASP, 6 runs (100 atoms): 471 to 1,931 s each on 16 vCPUs (AMD EPYC).", "r²SCAN response to a field in VASP, 4 runs (100 atoms): 1,282 to 2,447 s each on 16 vCPUs (AMD EPYC, Intel Xeon).", "r²SCAN+rVV10 force constants in VASP, 4 runs (100 atoms): 365 to 734 s each on 16 vCPUs (AMD EPYC, Intel Xeon).", "r²SCAN+rVV10 elastic constants in VASP, 6 runs (100 atoms): 703 to 1,319 s each on 16 vCPUs (AMD EPYC, Intel Xeon).", "HSE06 levels in VASP, 4 runs (100 atoms): 161 to 201 s each on 16 vCPUs (AMD EPYC).", "r²SCAN optical spectrum in VASP, 4 runs (100 atoms): 508 to 780 s each on 16 vCPUs (AMD EPYC)."]}